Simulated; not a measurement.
{"formula": "Y3O3S", "space_group": "R-3", "property": "relaxed structure and formation energy", "method": {"name": "r²SCAN", "program": "dft", "known_error": "On oxides and halides in our tests, it missed measured formation enthalpies by 0.07 eV per atom and volumes by 1% on average. Its competing phases and elements may have used any of our builds. Put on one zero, their energies agreed within 0.13 meV per atom in nine of ten, but about one magnetic run in fifty ended in another state."}, "notes": ["A learned potential took the relaxation's first steps, and DFT finished it. No distortion of lower symmetry was looked for, except any that an order of spins or orbitals brings, so the crystal may be unstable against one.", "The hull is built from a list of measured and predicted phases of these elements, in the same method. Most of those were relaxed by a learned potential and then loosely by DFT, which in a few left the potential's cell as it was.", "In our tests the cohesive energies of 22 transition metals missed by 0.4 eV per atom on average, and a compound carries its elements' errors in proportion.", "The formation energy is relative to hcp Y (ferromagnetic in r²SCAN, unlike the real metal; the moments lower that metal by about 40 meV per Y atom), O₂ molecules and orthorhombic S₈.", "Our list of phases has no other structure of this formula, so none was compared."], "structure": {"cell": {"a": 6.538, "c": 19.648}, "sites": [["Y", "18f", -0.0003, 0.3337, 0.427], ["O", "18f", 0.0009, 0.6695, 0.1228], ["S", "6c", 0, 0, 0.3332]], "relaxed_in": "r²SCAN", "before_relaxation": {"source": "a calculated one from the Alexandria database", "space_group": "R-3", "cell": {"a": 6.585, "c": 19.748}, "sites": [["Y", "18f", 0.0001, 0.3338, 0.4266], ["O", "18f", 0.0011, 0.67, 0.1224], ["S", "6c", 0, 0, 0.3332]]}}, "values": {"formation_energy_eV_per_atom": -3.405, "energy_above_hull_meV_per_atom": 28, "cohesive_energy_eV_per_atom": 6.81, "band_gap_eV": 0.94, "gap_is_direct": false, "least_direct_gap_eV": 1.3, "density_g_per_cm3": 4.75, "volume_Å3_per_atom": 17.32, "magnetic_order": "none", "dimensions_of_bonding": 3, "is_polar": false, "nearest_neighbours_Å": {"Y–O": 2.24, "Y–S": 2.85}, "neighbours": {"Y": "4 O at 2.24 to 2.30 Å and 2 S at 2.85 and 2.86 Å [distorted YO₄S₂ trigonal prism]", "O": "4 Y at 2.24 to 2.30 Å", "S": "6 Y (3 at 2.85 and 3 at 2.86 Å)"}, "shortest_distances_of_other_pairs_Å": {"Y–Y": 3.6}, "lowest_mixture_of_other_formulas": [{"formula": "Y2O2S", "space_group": "P-3m1", "share_of_atoms": 0.714, "formation_energy_eV_per_atom": -3.516, "structure_is_from": "the Materials Project"}, {"formula": "Y2O3", "space_group": "Ia-3", "share_of_atoms": 0.238, "formation_energy_eV_per_atom": -3.871, "structure_is_from": "the Materials Project"}, {"formula": "Y", "share_of_atoms": 0.048}], "energy_above_that_mixture_meV_per_atom": 28}, "notes_on_the_results": {"notes": ["Through its 4 O and 2 S, Y shares edges with 8 Y, and corners with 6 Y (Y–O/S–Y 97 to 180°).", "The relaxed crystal is itself among the listed phases, one from Alexandria.", "No moments survive from a start with parallel spins.", "The band gap is indirect, from a point near k = (0.42, −0.05, 1.24) to the zone-boundary point k = (0, 0, 1.5). The least direct gap lies at the zone-boundary point k = (0, 0, 1.5). Here k is in the reciprocal axes of the conventional cell.", "At its size, the gap in r²SCAN is typically 20 to 40% too narrow, by our tests, and can be under half the real one."]}, "run_times": {"relaxation_and_ground_state": ["The learned potential PET-MAD, first guess at the structure, which DFT may not use (14 atoms): 10 s on 4 vCPUs (Intel Xeon).", "r²SCAN single point, 3 runs (14 atoms): from 14 s (50 k-points, spin-polarised) to 15 s (196 k-points) on 4 vCPUs (AMD EPYC), summing to 44 s.", "r²SCAN relaxation (14 atoms, 98 k-points, 5 steps): 7 s on 16 vCPUs (AMD EPYC).", "r²SCAN single point with band energies (14 atoms, 100 k-points, bands at 91 k-points): 7 s on 16 vCPUs (AMD EPYC).", "r²SCAN single point with band energies, 2 runs (14 atoms, 100 k-points): 11 s (bands at 15 k-points) and 15 s (bands at 34 k-points) on 4 vCPUs (AMD EPYC).", "Together these used 9.1 vCPU-minutes."]}}